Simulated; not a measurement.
{"formula": "WS2", "space_group": "P6_3/mmc", "property": "point defect", "of": {"defect": "Ru on W's site"}, "method": {"name": "r²SCAN+rVV10 supercell at one k-point, searched from several starting structures in PBEsol, corrected for its size, and set against HSE06's band edges, with the energies of the states that are stable or nearly so from a larger supercell of 114 atoms", "program": "VASP 6.6.1, with our DFT code for the band edges and the permittivity, and pydefect 0.10.1 for the correction", "known_error": "Twenty-nine levels of Ti to Cu, nearly all in tetrahedral semiconductors, were 0.2 eV from measured ones on average, but both in gaps of over 3.5 eV were 0.8 too high; formation energies were 0.5 eV off for Schottky and Frenkel pairs, nearly all in halides, and a like calculation of neutral oxygen vacancies was 0.8 eV off; those tests had no larger supercell and no 4d or 5d guest."}, "notes": ["Charges from +2 to −4 were calculated, in a supercell of 54 atoms whose images lie 9.5 Å apart. There, at one mean-value k-point, away from Γ, VASP relaxed 29 defect structures with PBEsol, and then, with r²SCAN+rVV10, the best at each charge that the defect held. A relaxation stops, often at its first step in the second functional, once it is predicted to gain under 4 meV more in the first or 8 meV in the second, and that gain is counted. One that runs out of steps may have up to 50 meV left. The size correction (after Kumagai and Oba) uses a static permittivity of 5.4 to 13.3 by axis.", "Each charge's spin was chosen at a k-point that splits degenerate levels, and in PBEsol unless another came close there, so a higher one may be the true one. Only the nearest neighbours are listed, so longer bonds may be left out.", "The remaining notes are on the crystal's structure and ground state.", "The gap in r²SCAN+rVV10 is typically 20 to 30% too narrow, by our tests."], "caution": "Some of these results are doubtful; see the notes after them.", "structure": {"cell": {"a": 3.17, "c": 12.492}, "sites": [["W", "2c", "1/3", "2/3", 0.25], ["S", "4f", "1/3", "2/3", 0.6249]], "relaxed_in": "r²SCAN+rVV10", "starting_structure": "a measured one from the Crystallography Open Database"}, "values": {"host_band_gap_eV": 1.58, "stable_charges": [1, 0, -1], "transition_levels": [{"charges": "+1/0", "above_valence_band_eV": 0.48, "below_conduction_band_eV": 1.09}, {"charges": "0/-1", "above_valence_band_eV": 1.36, "below_conduction_band_eV": 0.22}], "formation_energy_with_fermi_level_at_valence_band_top_eV": {"+2": 1.95, "+1": 1.89, "0": 2.37, "-1": 3.73, "-2": 5.42}, "formation_energy_with_fermi_level_in_mid_gap_eV": 2.37, "growth_for_these_energies": {"favours_the_defect": "most", "chemical_potentials_from_elements_at_0_K_eV": {"Ru": -2.22, "W": -2.75}, "in_equilibrium_with": ["solid RuS₂ from the Materials Project"]}, "unpaired_electrons": {"+1": 1, "0": 0, "-1": 1}, "capture_of_a_carrier": {"charge_before": 1, "captures": "electron", "zero_phonon_line_eV": 1.09, "relaxation_energy_eV": 0.16, "mean_phonon_energy_meV": 21, "huang_rhys_factor": 7.8, "classical_barrier_to_nonradiative_capture_eV": 1.31, "emission_peak_if_radiative_eV": 0.93, "emission_width_at_300_K_eV": 0.22}}, "ground_state": {"method": "r²SCAN+rVV10", "program": "our DFT code", "energy_above_hull_meV_per_atom": 0, "magnetic_order": "none"}, "notes_on_the_results": {"notes": ["Aligned by the mean electrostatic potential, HSE06's valence-band top lies 0.23 eV below r²SCAN+rVV10's, and its conduction-band bottom 0.20 eV above r²SCAN+rVV10's, whose gap is 1.15 eV with the supercell's settings. These values leave out spin–orbit coupling, which narrows the ground state's gap by 0.05 eV. Unless it is said below, a deep level stays put while those edges move, so its depth changes by that edge's shift.", "With r²SCAN+rVV10, VASP also relaxed the states that are stable or nearly so in a larger supercell, of 114 atoms whose images lie 13.8 Å apart, and corrected them likewise. That changed their energies by +0.06 eV at +2, +0.09 eV at +1, +0.16 eV at 0, +0.12 eV at −1 and +0.11 eV at −2. The results include those changes, while the structures, the relaxation that follows a capture and any other state's energy are the first cell's. Counting from the valence-band top, the first cell alone gave (+1/0) at 0.41 eV; (0/−1) at 1.41 eV. A still larger cell might move the formation energy by up to as much again, either way.", "At a charge of −1, with one unpaired electron and 73% of the atoms' spin on one Ru and two W, it has 6 S at 2.33 to 2.40 Å, where W had 6 S at 2.41 Å, and lies 0.3 Å off the site. At a charge of 0, it has 6 S at 2.32 to 2.41 Å, where W had 6 S at 2.41 Å, and lies 0.3 Å off the site. At a charge of +1, with one unpaired electron and 80% of the atoms' spin on one Ru and two W, it has 6 S at 2.35 to 2.39 Å, where W had 6 S at 2.41 Å.", "At a charge of −2 it or the atoms near it can rearrange, but the best such structure that was found misses being stable by 0.11 eV where it comes nearest: it has 5 S at 2.29 to 2.40 Å and 1 W at 2.77 Å, where W had 6 S at 2.41 Å (of which 1 S is now 3.18 Å away), and lies 0.5 Å off the site.", "At a charge of +1 the defect can capture an electron from the conduction-band bottom, which frees 1.09 eV. The atoms then move, by 2.2 amu^½ Å in mass-weighted distance, and give 0.16 eV to phonons, so the emission peaks at 0.93 eV. By the forces that set off that motion, the phonons' mean energy is 21 meV, and so the Huang–Rhys factor is 7.8. That makes the band 0.14 eV wide at half its height in the cold, and 0.22 eV at 300 K. The two states' parabolas cross 1.3 eV up, which is the classical barrier to capture without light. Any error in HSE06's gap passes into these energies. Stiff modes rule the phonons' mean energy, so the Huang–Rhys factor is a lower bound. This isn't the light of a transition within Ru's own d or f shells, which wasn't calculated. In our tests in GaN, this method's emission peaks were 0.15 to 0.9 eV too low.", "Where Ru has a partly filled d or f shell, its levels are less sure, since r²SCAN misplaces such a shell. Not every starting structure settled in the search for a distortion that traps a hole at a charge of −2, so a lower state at a charge of −1 may have been missed.", "These further numbers aren't settled. At a charge of −1 the search for a trapped hole found one that is bound by 1.37 eV, but its level reached the gap's other edge, where this method can't follow it. The distortion that traps the hole costs 0.03 eV, so that its light would peak at 0.17 eV.", "The functionals r²SCAN+rVV10 and HSE06 agree that this defect can turn positive (a donor level) or negative (an acceptor level), and that it is stable at a charge of +1, 0 and −1. A level counts here however deep it is, and needn't dope the crystal. Of the levels that can be compared, (+1/0) differs most: r²SCAN+rVV10 and HSE06 put it 30% and 22% of the way up their gaps, and differ by 8% of the gap. These results aren't independent: the hybrid starts from r²SCAN+rVV10's structures and spins and tries no other charge, and r²SCAN+rVV10 takes HSE06's band edges. The defect wasn't calculated in DD-RSH-CAM.", "Across a series of dopants on W's site in this crystal, r²SCAN+rVV10, HSE06 and DD-RSH-CAM agree on the trend of the levels that all three give as values. Among 7 dopants, 22 pairs of those levels have the same charges and lie at least 5% of the gap apart in some functional, and all three put 22 of these pairs in the same order. That leaves out any level that one of them doesn't settle, on which they may agree less. On whether a dopant can turn positive, negative, both or neither anywhere in the gap, they agree for 7 of the 7 whose stable charges all three give."]}, "run_times": {"this_property": ["Our DFT code, r²SCAN single point, 2 runs (6 atoms): 5 s (98 k-points) and 5 s (432 k-points) on 4 vCPUs (AMD EPYC).", "Our DFT code, r²SCAN single point with band energies, 4 runs (6 atoms): from 4 s (98 k-points, bands at 7 k-points) to 5 s (98 k-points, bands at 21 k-points) on 4 vCPUs (AMD EPYC), summing to 18 s.", "Our DFT code, HSE06 single point with band energies (6 atoms, 243 k-points, bands at 4 k-points): 33 s on 16 vCPUs (AMD EPYC).", "Our DFT code, r²SCAN DFPT Γ-point phonons, permittivity and Born charges with their ground state (6 atoms, 243 k-points, further k-points of its own for the field's response): 18 s on 16 vCPUs (AMD EPYC).", "pydefect, finite-size charge corrections, 43 runs: 1 to 8 s each on 4 vCPUs (AMD EPYC), summing to 2.2 min.", "Its runs, timed or not, include those on the perfect crystal, and any on an element, but not those behind its hull of competing phases."]}}